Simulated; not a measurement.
{"property": "capture of carriers at a defect's level", "host": "rutile GeO₂", "formula": "GeO2", "space_group": "P4_2/mnm", "defect": "a vacancy of Ge", "symbol": "v_Ge", "level": "(-2/-3)", "series": ["Capture at the levels of v_Ge in rutile GeO₂", "Capture at the (-2/-3) level of v_Ge in rutile GeO₂, alone and with a neighbouring defect", "Capture at the (-2/-3) level of defects on a site of Ge in rutile GeO₂", "Capture at the (-2/-3) level of a vacancy on a cation's site, in several hosts"], "method": "Every value is calculated by DFT, and not measured, in our plane-wave PAW DFT code. Each is under its method's name: the screened hybrid HSE06; DD-r²SCAN, which is r²SCAN with a share of 1/ε∞ = 0.249 of unscreened exact exchange; the middle-range hybrid HISS; or plain r²SCAN, whose gap is too narrow. The cell has 144 sites, on r²SCAN's lattice, with one mean-value k-point and smooth cutoffs centred on 510 eV (HSE06 and HISS) and 540 eV (DD-r²SCAN and r²SCAN). Each charge's start came from a search of many sites, shapes and spins in r²SCAN and HSE06, on an earlier build. HSE06 relaxed those starts. To find two states that a downhill path joins, one charge's structure is then given the other charge and relaxed. Each method relaxed both states at those spins, and followed each along the line through the minima, with closed shells kept unpolarised. Lower electronic states were searched for at both minima's structures, and not at the other points. The points take a looser SCF tolerance than the default, which moved a test's energy by under 0.2 meV. Where the carrier leaves its orbital on the defect, the difference of the two curves is extended as a straight line. Levels have Kumagai and Oba's correction (Phys. Rev. B 89, 195205), and count from that method's own band edges. The ions beyond the cell are added, as a second vibration that a point charge displaces, to the relaxation energies, Huang–Rhys factors, light, barriers and cross-sections. Cross-sections follow Alkauskas, Yan and Van de Walle (Phys. Rev. B 90, 075202), on each method's anharmonic curves. All take HSE06's electron–phonon coupling with the bands within 26 meV of the edge, uncorrected for the cell's charge, and a point charge's Sommerfeld factor at HSE06's harmonic mean mass. That analysis is by our own code. There is no spin–orbit coupling, dispersion term, vibrational entropy or narrowing of the gap by vibrations.", "lab_check": {"result": "This kind missed most of the marks that were set before it was compared with measurements. Only its levels passed. The figures are HSE06's, mostly for Si, Ge and GaN, and no gate oxide or silicon nitride was checked.", "levels": "Passed in HSE06 and DD-r²SCAN, and missed in the other two. 55 of 57 were found, and missed by 0.13 eV on average (10% of the gap), and by up to 0.67. DD-r²SCAN's missed by 0.13, HISS's by 0.18 and r²SCAN's by 0.28. Differences within a host missed by 0.14 eV, which is 90% of their mean size, though those over 0.2 eV had the right sign in 93% of pairs. The only three in oxides (Ga₂O₃ and ZnO) were all about 0.4 eV too shallow (34 to 71% of their depth). HSE06's gaps of GaN and AlN are 8% too narrow, and the other hybrids' 5 to 16% too wide. Oxides' gaps may be further off.", "relaxation_energies": "Missed. 20 were too large by 0.17 eV on average (53% of the measured mean), as an offset and not a factor, and the other hybrids' were larger still. In GaN about 0.07 eV of that comes from how the measured ones are defined. Changes within a host were good to 28%, and those over 0.1 eV had the right sign in 96% of pairs. Ten phonon energies were 37% too low, largely as they leave out the ions beyond the cell.", "light": "Missed. All 16 energies were too low, by 0.45 eV on average (17%; DD-r²SCAN's missed by 12% and HISS's by 11%) and by up to 1.3 in ZnO, though changes over 0.2 eV within a host all had the right sign. Ten widths in GaN were within 11% on average, but their order was unreliable.", "cross_sections": "Missed badly. 30 of 44 got a value. The 16 that release under three times their relaxation energy were off by a median factor of 10, and by up to 10⁵. The other 14 were off by a median factor of about 6,000, and by up to 10¹⁰ or more, nearly all too low, as were all 7 at attractive centres.", "barriers": "Missed. The cross-sections' own had a value for only 11, which missed by 0.02 eV on average, or as much as their size. Of the 16 classical barriers on the curves, 8 were under 0.1 eV, and the rest were 0.12 to 2.3 eV. So a high barrier or a small cross-section here doesn't show that the real capture is slow."}, "known_error": "A random sample, of 69 levels of 25 defects, was repeated in HSE06 in a cell about twice as large, at one k-point. In gaps over 2 eV the levels moved by 0.3% of the gap on average, the relaxation energies by 1.5% of their mean and the barriers by 5% of theirs. In narrower gaps those were 1.3%, 7% and 27%, the last mostly in a few cases. Cross-sections typically moved under twofold, but at worst by over 10⁵ (in Ge). By the later, fuller set of those repeats, about one in nine distances between the minima, and one in seven Huang–Rhys factors, moved by 10% or more. Searching 26 crossings in all coordinates changed their barriers by about 20% of their mean, and lowered 5 by over 0.1 eV. In a small cell, VASP's HSE06 repeated 172 sums of the two relaxation energies to 0.3% of their mean in the wider gaps, and to 0.5% in the narrower. In one more it ended in another electronic state, and was 55% higher. A barrier that rests on an extended curve is rough. Searching 61 defects again, with three times the random moves, found a lower state at 7 of their 183 stable charges (4%).", "definitions": "Q is the mass-weighted distance along the straight line from the higher charge's minimum (x = 0) to the lower's (x = 1). A charge's relaxation energy is its energy at the other's structure above its own minimum. Its phonon energy is from the cell's curvature along Q about that minimum, and its Huang–Rhys factor counts the phonons in its relaxation. A barrier on the curves is the least classical energy at which the two states meet, with the carrier at its band's edge. Tunnelling or a crossing off the line can make a real activation energy far lower, and a repulsive centre's field adds to it. Marcus's is (released − λ)²/4λ, for the mean relaxation energy λ, where the two are within twofold. A capture is inverted if it releases more than the final charge's relaxation energy. Light's energies are vertical ones, between the level and that band's edge. They're given where they lie in the gap and both charges keep the carrier on the defect, and don't show that it glows. A width is at half height, for a Gaussian. It takes one vibration along the line for all those in the cell, and so is narrower than they would give wherever soft and stiff ones both take part. A cross-section is for direct capture by many phonons alone, into one final structure, and is the coefficient over √(3kT/m), with the density-of-states mass. It leaves out capture through excited or hydrogen-like states, other vibrations, Auger capture and light, so a real one can be far larger. The carrier is taken to be in its band, though many oxides trap holes by themselves. A host's atom between the sites, with an empty site beside it, has sometimes just swung aside by about 1 Å, with its bonds whole. A small v is a vacancy.", "notes_with_values_in_HSE06_unless_they_name_another_method": ["Some of these results are doubtful; see the notes after them."], "band_gap_eV": {"HSE06": 3.77, "DD-r²SCAN": 5.0, "HISS": 5.04, "r²SCAN": 2.5}, "level_above_valence_band_eV": {"HSE06": 1.8, "DD-r²SCAN": 2.53, "HISS": 2.48, "r²SCAN": 0.87}, "distance_between_the_minima_u½Å": {"HSE06": 2.3, "DD-r²SCAN": 2.34, "HISS": 2.38, "r²SCAN": 1.89}, "longest_move_of_an_atom_Å": {"HSE06": 0.17, "DD-r²SCAN": 0.17, "HISS": 0.17, "r²SCAN": 0.15}, "part_of_each_relaxation_energy_from_ions_beyond_the_cell_eV": 0.32, "states": [{"charge": -2, "net_spin_μB": 2, "structure_in_HSE06": "A 6-fold site of Ge is empty.", "relaxation_energy_eV": {"HSE06": 1.05, "DD-r²SCAN": 1.39, "HISS": 1.56, "r²SCAN": 0.55}, "phonon_energy_meV": {"HSE06": 40, "DD-r²SCAN": 42, "HISS": 42, "r²SCAN": 32}, "Huang_Rhys_factor": {"HSE06": 22.0, "DD-r²SCAN": 29.0, "HISS": 33.0, "r²SCAN": 10.0}}, {"charge": -3, "net_spin_μB": 1, "structure_in_HSE06": "A 6-fold site of Ge is empty.", "relaxation_energy_eV": {"HSE06": 1.42, "DD-r²SCAN": 1.61, "HISS": 1.68, "r²SCAN": 0.69}, "phonon_energy_meV": {"HSE06": 46, "DD-r²SCAN": 47, "HISS": 48, "r²SCAN": 34}, "Huang_Rhys_factor": {"HSE06": 27.0, "DD-r²SCAN": 31.0, "HISS": 32.0, "r²SCAN": 14.0}}], "electron_capture": {"reaction": "v_Ge(-2) + e⁻ → v_Ge(-3)", "centre": "repulsive", "energy_released_eV": {"HSE06": 1.97, "DD-r²SCAN": 2.47, "HISS": 2.56, "r²SCAN": 1.63}, "barrier_rests_on_an_extended_curve_in": "HSE06 and DD-r²SCAN", "barrier_on_the_curves_eV": {"HSE06": 0.03}, "Marcus's_barrier_eV": {"HSE06": 0.11, "DD-r²SCAN": 0.16, "HISS": 0.14, "r²SCAN": 0.42}, "emitted_light_eV": {"HSE06": 0.55, "DD-r²SCAN": 0.85, "HISS": 0.88, "r²SCAN": 0.95}, "its_width_at_0_K_eV": {"DD-r²SCAN": 0.68, "HISS": 0.69, "r²SCAN": 0.45}, "absorbed_light_that_frees_the_carrier_eV": {"HSE06": 3.02, "DD-r²SCAN": 3.86, "HISS": 4.12, "r²SCAN": 2.18}, "direct_multiphonon_cross_section_at_300_K_cm²": {"HSE06": 1.9e-19, "DD-r²SCAN": 3e-20, "HISS": 2.7e-20}, "its_range_among_the_hybrids_in_decades": 0.8, "in_HSE06": {"coupling_eV_per_u½Å": 0.0058, "coupling_taken_at": "v_Ge(-3)", "Sommerfeld_factor_at_300_K": 0.0033, "coefficient_at_300_K_cm³_per_s": 4.3e-12, "cross_section_cm²": {"150 K": 3e-20, "450 K": 4.6e-19}, "its_activation_energy_near_300_K_eV": 0.06}}, "hole_capture": {"reaction": "v_Ge(-3) + h⁺ → v_Ge(-2)", "centre": "attractive", "energy_released_eV": {"HSE06": 1.8, "DD-r²SCAN": 2.53, "HISS": 2.48, "r²SCAN": 0.87}, "barrier_rests_on_an_extended_curve_in": "DD-r²SCAN, HISS and r²SCAN", "barrier_on_the_curves_eV": {"HSE06": "not found, as the level stops moving", "r²SCAN": 0.05}, "Marcus's_barrier_eV": {"HSE06": 0.06, "DD-r²SCAN": 0.18, "HISS": 0.11, "r²SCAN": 0.03}, "emitted_light_eV": {"HSE06": 0.75, "DD-r²SCAN": 1.14, "HISS": 0.92, "r²SCAN": 0.33}, "its_width_at_0_K_eV": {"HSE06": 0.44, "HISS": 0.63}, "absorbed_light_that_frees_the_carrier_eV": {"HSE06": 3.22, "DD-r²SCAN": 4.15, "HISS": 4.16, "r²SCAN": 1.56}, "doubts_on_the_cross_section": "An attractive centre often captures much faster through its hydrogen-like states.", "direct_multiphonon_cross_section_at_300_K_cm²": {"DD-r²SCAN": 4.4e-16, "HISS": 1e-15}, "its_range_among_the_hybrids_in_decades": 0.4, "in_HSE06": {"coupling_eV_per_u½Å": 0.056, "coupling_taken_at": "v_Ge(-3)", "Sommerfeld_factor_at_300_K": 42.0}}, "agreement_between_methods": {"the_level_lies": {"in the gap's lower half": "HSE06, HISS and r²SCAN", "in the gap's upper half": "DD-r²SCAN"}, "the_lower_barrier_on_the_curves_is": {"the electron's": "DD-r²SCAN and HISS", "the hole's": "r²SCAN"}, "the_electron's_capture_is": {"inverted": "HSE06, DD-r²SCAN, HISS and r²SCAN"}, "the_hole's_capture_is": {"inverted": "HSE06, DD-r²SCAN, HISS and r²SCAN"}, "range_of_λ_among_the_hybrids_as_percent_of_its_mean": 26}, "atoms_in_HSE06": {"orbital_that_takes_the_carrier": "By Löwdin's projections at x = 0.5 and one k-point, which can make like atoms differ, it has 74% on O5 (mostly p) and 6% on O8 (mostly p), and 2% on the half of the atoms that is furthest from the defect.", "bonds_and_near_distances_that_change_most_Å_from_-2_to_-3": ["Ge2–O5 1.903 → 1.742", "Ge1–O5 1.903 → 1.749", "Ge2–O10 1.862 → 1.992", "Ge1–O9 1.880 → 1.992", "O5–O3 2.911 → 2.833", "O5–O4 2.776 → 2.841", "Ge2–O7 1.849 → 1.892", "Ge3–O8 1.927 → 1.884", "O5–O1 3.069 → 3.044"], "shortest_distances_between_a_vacancy's_neighbours_Å": ["O–O 2.58 → 2.58 (2.42 in the perfect crystal)", "O–O 2.58 → 2.59 (2.42 in the perfect crystal)", "O–O 2.78 → 2.77 (2.68 in the perfect crystal)", "O–O 2.78 → 2.84 (2.68 in the perfect crystal)", "O–O 2.81 → 2.81 (2.68 in the perfect crystal)", "O–O 2.81 → 2.83 (2.68 in the perfect crystal)"], "columns": "atom | place at x = 0, in Å from the defect's middle | move to x = 1, in Å | moments at x = 0 and 1, in μB | Bader charges likewise", "nearest_atoms": ["O1 | 0.92 0.90 -1.51 | -0.01 0.00 -0.01 | 0.01 0.01 | -1.28 -1.28", "O2 | -0.92 -0.90 1.51 | -0.01 -0.02 0.00 | 0.01 0.01 | -1.28 -1.30", "O3 | -1.39 1.43 0.02 | -0.03 -0.01 -0.02 | 0.02 0.00 | -1.24 -1.24", "O4 | 1.39 -1.43 -0.02 | 0.00 0.00 0.00 | 0.02 0.01 | -1.24 -1.24", "O5 | 1.01 0.82 1.55 | -0.10 0.09 -0.03 | 0.82 0.00 | -0.73 -1.30", "O6 | -1.01 -0.82 -1.55 | -0.01 -0.01 -0.01 | 0.82 0.82 | -0.73 -0.73", "Ge1 | -0.10 -0.08 2.81 | 0.09 0.08 -0.11 | 0.01 0.00 | 2.63 2.63", "O7 | 1.35 3.07 0.01 | 0.02 0.03 -0.01 | 0.01 0.00 | -1.32 -1.32", "Ge2 | 2.24 2.27 1.42 | -0.10 -0.13 0.03 | 0.01 0.00 | 2.63 2.62", "O8 | 3.05 1.34 2.86 | 0.07 0.04 0.04 | 0.07 0.00 | -1.30 -1.33", "O9 | -0.88 -0.87 4.33 | 0.02 0.02 -0.04 | 0.00 0.00 | -1.33 -1.32", "O10 | 3.57 3.57 1.45 | -0.02 -0.03 0.01 | 0.00 0.00 | -1.33 -1.31", "Ge3 | 4.42 -0.01 2.87 | -0.01 0.02 0.01 | 0.00 0.00 | 2.63 2.63"]}, "curves_in_HSE06": {"columns": "x | Q in u½Å | the cell's energy in eV above its own minimum, of v_Ge(-2) | of v_Ge(-3). Brackets mark a point that the curve leaves out, as one charge's electrons are changing their state there or before it, and a dash one that wasn't obtained.", "points": ["-1.58 | -3.64 | 2.607 | –", "-1.16 | -2.68 | 1.403 | –", "-0.76 | -1.76 | 0.601 | –", "-0.37 | -0.86 | 0.144 | (1.320)", "0.00 | 0.00 | 0.000 | (1.098)", "0.25 | 0.58 | 0.063 | 0.687", "0.50 | 1.15 | 0.245 | 0.315", "0.75 | 1.73 | 0.502 | 0.081", "1.00 | 2.30 | 0.730 | 0.000", "1.33 | 3.06 | 1.039 | 0.152", "1.65 | 3.80 | (1.567) | 0.614", "1.97 | 4.54 | (2.410) | 1.414", "2.30 | 5.29 | – | 2.614"]}, "host_crystal": {"primitive_cell_Å": ["0.0000 0.0000 2.8701", "4.4116 0.0000 0.0000", "0.0000 4.4116 0.0000"], "supercell_matrix": [[3, 0, 2], [-3, 2, 0], [-3, 0, 2]], "nearest_image_Å": 12.3, "means_over_directions_in_r²SCAN": {"optical_permittivity": 4.02, "static_permittivity": 13.1, "mean_longitudinal_optical_phonon_meV": 91}, "masses_of_one_band_and_valley_in_HSE06": {"electron": {"density_of_states": 0.27, "harmonic_mean": 0.27}, "hole": {"density_of_states": 1.3, "harmonic_mean": 1.3}}}, "notes_on_the_results": {"notes_with_values_in_HSE06_unless_they_name_another_method": ["In HSE06 the level stops moving along the line before it reaches the valence band. An excited state, which an extended curve may follow, or other motions could still take it there, so this doesn't show that holes are captured slowly.", "In HSE06 the carrier moves to other atoms on the way to the valence band, and the curves follow it. Its first orbital might still reach the band.", "In HSE06, DD-r²SCAN and r²SCAN the carrier changes its orbital on the defect between the minima. The curves keep to one orbital, so barriers beyond that change are less sure.", "In r²SCAN an atom ended over 0.25 Å from its start, so the values are for another structure than HSE06's."]}, "run_times": ["HSE06 relaxation and search for lower electronic states in our DFT code, 3 runs (143 atoms): 27 to 42 s each on one H100.", "HSE06 in our DFT code: both charges' relaxations, the points of both curves, and the searches for lower electronic states (143 atoms): 221 s on one H100.", "HSE06 relaxation of the perfect supercell, and band edges in the primitive cell, in our DFT code (144 atoms): 15 s on one H100.", "HSE06 electron–phonon couplings with the band edges in our DFT code (143 atoms): 157 s on one H100.", "DD-r²SCAN in our DFT code: both charges' relaxations, the points of both curves, and the searches for lower electronic states (143 atoms): 286 s on one H100.", "DD-r²SCAN relaxation of the perfect supercell, and band edges in the primitive cell, in our DFT code (144 atoms): 16 s on one H100.", "HISS in our DFT code: both charges' relaxations, the points of both curves, and the searches for lower electronic states (143 atoms): 347 s on one H100.", "HISS relaxation of the perfect supercell, and band edges in the primitive cell, in our DFT code (144 atoms): 26 s on one H100.", "r²SCAN in our DFT code: both charges' relaxations, the points of both curves, and the searches for lower electronic states (143 atoms): 2,096 s on 32 vCPUs (Intel Xeon).", "r²SCAN relaxation of the perfect supercell, and band edges in the primitive cell, in our DFT code (144 atoms): 33 s on 32 vCPUs (Intel Xeon)."]}